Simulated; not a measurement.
{"formula": "ZrFeRu2C", "space_group": "P4/mmm", "property": "band gap", "method": {"name": "HSE06, without phonons or spin–orbit coupling", "program": "dft", "known_error": "In our tests HSE06 closed several narrow gaps, of up to 0.3 eV, and an optical one of 0.75 eV. A zero can also be false where the real crystal has a lower symmetry."}, "notes": ["The remaining notes are on the crystal's structure and ground state.", "r²SCAN puts the magnetic metals Cr, Fe and Co too low in energy beside many of their compounds, so one that has been made can seem unstable, most of all where that element is among its competing phases.", "r²SCAN can give a metal moments that are too large, or that the real one lacks, and can choose the wrong order."], "values": {"band_gap_eV": 0.0}, "structure": {"cell": {"a": 4.087, "c": 3.898}, "sites": [["Zr", "1a", 0, 0, 0], ["Fe", "1c", 0.5, 0.5, 0], ["Ru", "2e", 0, 0.5, 0.5], ["C", "1d", 0.5, 0.5, 0.5]], "relaxed_in": "r²SCAN", "starting_structure": "a calculated one from the Alexandria database"}, "ground_state": {"method": "r²SCAN", "program": "dft", "energy_above_hull_meV_per_atom": 127, "band_gap_eV": 0.0, "magnetic_order": "antiferromagnetic"}, "run_times": {"this_property": ["HSE06 single point with band energies (10 atoms, 175 k-points, bands at 6 k-points, spin-polarised): 63 s on 16 vCPUs (Intel Xeon).", "HSE06 single point (10 atoms, 175 k-points, spin-polarised): 64 s on 16 vCPUs (Intel Xeon).", "Together these used 34 vCPU-minutes."]}}